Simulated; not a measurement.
{"material": "amorphous SiO₂/largely crystalline HfO₂ with an oxide layer of 50% Ta and 50% Tl", "family": "dipole layers between amorphous silica and largely crystalline hafnia", "design": {"dopant": "Tl", "codopant": "Ta", "share": 50}, "added_cations_1e14_per_cm2": {"Ta": 3.63, "Tl": 3.63}, "method": "Learned potentials made this structure. NEP89 quenched the two films, and PET-MAD relaxed them, and then, with every mass set to 25 u, melted the middle of the stack at 5000 K, held it at 3200 K for 4.5 ps, cooled it to 1400 K in 9 ps and then to 100 K, and relaxed it. r²SCAN at 500 eV (PAW, Γ point, dipole correction) then relaxed it for up to 12 steps, towards 0.12 eV/Å. Atoms tagged 0 stayed where the potentials put them, and those tagged 2 moved as one body. The undoped stacks' and crystalline oxides' values were calculated beforehand in the DFT code, with the same PAW files. A threshold shift is the vacuum step of a blank, which is the same stack with a layer of HfO₂, less this stack's.", "check_against_measurements": "This method missed its check: for six elements, differences between mean shifts were 0.32 V off, where 0.25 was allowed and predicting no change gives 0.44. That supports a large change's direction, and not its size. The other quantities are unchecked. No measured shift was compared for Tl.", "limits": "There is no silicon channel, gate metal or fixed charge, and the layer was put at the interface by hand. The potentials have no explicit long-range electrostatics. PET-MAD's energies favour large dipoles more than r²SCAN's do, so it probably exaggerates differences between layers. The slab's free faces can set its gap. The melt's height is fixed by an assumed volume for each oxide, which the added thickness mostly repeats.", "note": "This is one small glass. Its step scatters from glass to glass by 0.6 to 1.2 V, depending on the layer, so only the mean of many is a prediction. A state's shares are as the DFT code divides it among the atoms, and another division would give other shares.", "zero_of_the_shifts": "The blank only adds HfO₂ to HfO₂, which should shift nothing, yet its vacuum step lies 0.26 ± 0.05 V from that of the stack with no layer, for an unknown cause. So the zero of these shifts is unsure by about that much, and those from the blank were mostly more negative than the measured ones.", "threshold_shift_of_all_cells_V": {"mean": -0.627, "standard_error": 0.073, "cells": 128, "mean_from_the_stack_with_no_layer": -0.362}, "r2SCAN": {"vacuum_step_hafnia_less_silica_eV": -0.467, "slab_gap_eV": 3.657, "highest_filled_state_shares": {"Si": 0.0, "O": 0.63, "Hf": 0.03, "Tl": 0.31, "Ta": 0.03}, "lowest_empty_state_shares": {"Si": 0.0, "O": 0.36, "Hf": 0.08, "Tl": 0.03, "Ta": 0.53}, "threshold_shift_V": -1.398, "largest_force_left_eV_per_angstrom": 0.115, "dopants": {"Ta": {"effective_coordination_number": 5.19, "oxygen_bond_angstrom": 1.954, "share_of_its_oxygens_on_Si": 0.26, "share_of_its_oxygens_on_Hf": 0.58}, "Tl": {"effective_coordination_number": 5.06, "oxygen_bond_angstrom": 2.77, "share_of_its_oxygens_on_Si": 0.19, "share_of_its_oxygens_on_Hf": 0.62}}, "Si_O_Si_bridges": 45, "oxygens_on_one_Si": 6, "O_O_bonds": 0}, "structure_from_the_learned_potentials": {"cell_angstrom": [10.5, 10.5, 29.0], "elements": "Si O O O O Si O Si O O O O O O O O Si O O O O Si Si O Si Si Si Si O O O O O O O O O Si O O O Si Si O O O Si O Si Si Si Si O O Si O O O O O O O Si Si O O Si Si O Si O O O O O O O Hf O O O O O O Hf Hf Hf Hf Hf Hf Hf O O Hf Hf Hf Hf Hf Hf Hf Hf Hf Hf O O O O O Hf O O O Hf O O Hf O O O O O O O O O O O O O Hf O O Hf O O O O O Hf O O O O O O Tl O Ta O O Ta O Tl O O Ta O O O Tl Tl Ta O O", "tags": "00000110011001011111111110001000100000011011111001110100100101001111111022111212111212111222212111111221221221112122111222122212221122221112211211111111111111111111", "positions_angstrom": [[9.438, 1.567, 7.143], [3.667, 6.087, 7.303], [10.252, 8.343, 5.523], [7.912, 2.169, 7.296], [0.241, 3.894, 8.424], [1.139, 9.015, 10.754], [4.831, 1.295, 11.279], [0.986, 3.529, 7.051], [6.335, 0.138, 7.058], [7.244, 4.999, 14.017], [7.084, 0.374, 11.415], [3.45, 8.221, 8.826], [4.907, 9.695, 5.166], [1.072, 2.532, 10.572], [9.073, 8.654, 8.022], [1.657, 4.2, 12.563], [0.428, 5.256, 12.47], [8.996, 0.209, 13.215], [0.235, 5.527, 10.863], [8.005, 4.425, 17.789], [3.48, 9.837, 12.017], [6.052, 8.028, 10.24], [8.287, 1.176, 12.094], [0.787, 6.488, 13.474], [10.006, 4.908, 9.533], [6.342, 1.71, 7.413], [2.511, 9.424, 8.236], [1.383, 8.343, 5.726], [0.741, 9.971, 11.979], [2.467, 2.821, 7.173], [5.47, 8.047, 7.106], [5.261, 2.635, 6.597], [7.837, 2.598, 12.734], [9.355, 0.16, 6.363], [1.267, 4.969, 6.377], [10.402, 2.577, 6.287], [9.43, 6.233, 8.763], [3.481, 10.419, 5.578], [10.253, 1.352, 8.537], [1.747, 9.966, 9.548], [5.522, 6.784, 9.297], [2.72, 5.62, 6.056], [3.953, 0.773, 12.55], [9.133, 3.623, 10.061], [6.065, 1.632, 9.047], [5.125, 7.811, 11.586], [1.49, 2.648, 12.14], [7.583, 8.795, 5.777], [6.082, 9.27, 6.242], [5.922, 0.604, 10.303], [3.584, 8.24, 12.066], [9.088, 7.745, 9.346], [2.229, 6.995, 5.292], [0.302, 1.959, 12.985], [9.071, 9.065, 6.434], [2.196, 9.582, 5.007], [9.316, 1.24, 10.868], [1.453, 8.596, 7.332], [3.56, 4.339, 5.39], [7.686, 7.818, 10.231], [3.37, 10.364, 7.218], [10.285, 8.266, 10.284], [4.518, 7.212, 8.115], [3.714, 2.834, 6.076], [0.94, 0.019, 14.505], [8.409, 3.269, 15.251], [0.135, 0.349, 13.186], [8.323, 3.828, 13.704], [2.84, 1.928, 12.565], [10.099, 2.254, 9.909], [5.724, 9.564, 9.761], [3.457, 1.497, 5.147], [0.376, 9.703, 21.966], [3.88, 1.929, 22.174], [3.279, 5.525, 15.046], [5.193, 8.66, 15.967], [4.944, 0.946, 16.91], [7.379, 0.457, 23.555], [5.588, 3.329, 20.263], [7.375, 9.703, 21.968], [3.869, 8.579, 18.243], [3.882, 6.005, 17.64], [2.105, 3.387, 20.401], [5.627, 6.864, 23.986], [7.563, 4.752, 19.766], [3.878, 0.455, 23.553], [9.307, 1.933, 18.554], [7.375, 9.438, 19.84], [3.91, 10.204, 15.827], [2.127, 8.294, 22.451], [9.128, 3.047, 22.47], [9.126, 4.421, 23.94], [2.129, 1.607, 23.99], [2.225, 7.366, 18.186], [5.628, 8.294, 22.45], [0.218, 9.683, 19.869], [2.093, 2.054, 18.151], [5.446, 1.95, 18.577], [5.547, 7.479, 17.513], [4.057, 4.783, 19.847], [4.049, 9.761, 19.908], [7.377, 5.714, 23.565], [3.877, 5.714, 23.564], [5.585, 8.448, 20.397], [9.127, 6.863, 23.986], [5.626, 9.668, 23.917], [2.226, 0.439, 16.864], [2.125, 4.421, 23.939], [5.629, 3.046, 22.471], [4.441, 0.535, 14.062], [7.137, 8.477, 18.117], [8.899, 0.282, 19.624], [0.377, 5.713, 23.564], [1.351, 6.458, 16.575], [3.876, 4.454, 21.985], [0.378, 0.457, 23.554], [5.885, 0.344, 19.738], [7.396, 1.829, 18.025], [2.026, 5.907, 19.552], [0.376, 4.455, 21.984], [5.627, 4.422, 23.939], [7.378, 4.456, 21.984], [2.131, 8.729, 20.235], [0.378, 1.932, 22.175], [9.13, 9.666, 23.918], [2.126, 6.863, 23.984], [2.544, 3.067, 16.269], [3.878, 7.177, 22.169], [0.376, 7.177, 22.167], [9.128, 8.293, 22.451], [9.257, 5.727, 19.862], [9.083, 3.18, 20.259], [2.129, 3.046, 22.47], [9.128, 1.606, 23.992], [7.377, 7.177, 22.168], [7.38, 1.932, 22.176], [9.896, 0.76, 16.904], [6.565, 6.204, 16.284], [0.45, 4.544, 19.884], [5.63, 1.606, 23.993], [2.129, 9.668, 23.919], [0.668, 8.779, 18.047], [9.149, 8.438, 20.367], [3.873, 9.702, 21.966], [5.66, 3.75, 17.403], [7.463, 7.694, 14.12], [3.528, 1.058, 19.244], [0.494, 9.873, 16.278], [2.32, 8.64, 15.76], [3.378, 7.619, 13.518], [2.08, 6.926, 14.855], [5.251, 3.826, 15.145], [7.431, 0.349, 15.851], [3.62, 3.485, 18.398], [0.395, 3.362, 18.249], [6.986, 4.366, 16.124], [2.241, 7.876, 11.187], [9.6, 4.551, 13.034], [9.784, 8.694, 15.602], [9.237, 6.869, 17.322], [4.84, 4.643, 12.867], [3.899, 4.266, 16.461], [5.812, 5.817, 19.48], [0.732, 0.993, 19.245]]}, "structure_after_r2SCAN": {"cell_angstrom": [10.5, 10.5, 29.0], "elements": "Si O O O O Si O Si O O O O O O O O Si O O O O Si Si O Si Si Si Si O O O O O O O O O Si O O O Si Si O O O Si O Si Si Si Si O O Si O O O O O O O Si Si O O Si Si O Si O O O O O O O Hf O O O O O O Hf Hf Hf Hf Hf Hf Hf O O Hf Hf Hf Hf Hf Hf Hf Hf Hf Hf O O O O O Hf O O O Hf O O Hf O O O O O O O O O O O O O Hf O O Hf O O O O O Hf O O O O O O Tl O Ta O O Ta O Tl O O Ta O O O Tl Tl Ta O O", "tags": "00000110011001011111111110001000100000011011111001110100100101001111111022111212111212111222212111111221221221112122111222122212221122221112211211111111111111111111", "positions_angstrom": [[9.438, 1.567, 7.143], [3.667, 6.087, 7.303], [10.252, 8.343, 5.523], [7.912, 2.169, 7.296], [0.241, 3.894, 8.424], [1.176, 8.952, 10.738], [4.918, 1.196, 11.31], [0.986, 3.529, 7.051], [6.335, 0.138, 7.058], [7.336, 4.822, 13.986], [7.163, 0.226, 11.35], [3.45, 8.221, 8.826], [4.907, 9.695, 5.166], [1.101, 2.462, 10.571], [9.073, 8.654, 8.022], [1.739, 4.102, 12.511], [0.471, 5.118, 12.452], [9.065, 0.092, 13.201], [0.235, 5.466, 10.865], [8.064, 4.104, 17.748], [3.499, 9.74, 11.967], [6.071, 7.985, 10.229], [8.339, 1.033, 12.075], [0.815, 6.336, 13.466], [9.994, 4.887, 9.53], [6.342, 1.71, 7.413], [2.511, 9.424, 8.236], [1.383, 8.343, 5.726], [0.791, 9.891, 11.967], [2.467, 2.821, 7.173], [5.47, 8.047, 7.106], [5.261, 2.635, 6.597], [7.855, 2.448, 12.69], [9.355, 0.16, 6.363], [1.267, 4.969, 6.377], [10.402, 2.577, 6.287], [9.43, 6.233, 8.763], [3.481, 10.419, 5.578], [10.253, 1.352, 8.537], [1.753, 9.948, 9.551], [5.529, 6.757, 9.272], [2.72, 5.62, 6.056], [4.008, 0.647, 12.545], [9.141, 3.577, 10.051], [6.072, 1.596, 9.049], [5.15, 7.75, 11.564], [1.557, 2.539, 12.136], [7.583, 8.795, 5.777], [6.082, 9.27, 6.242], [5.97, 0.528, 10.286], [3.6, 8.142, 12.042], [9.1, 7.737, 9.342], [2.229, 6.995, 5.292], [0.391, 1.845, 13.005], [9.071, 9.065, 6.434], [2.196, 9.582, 5.007], [9.372, 1.161, 10.862], [1.453, 8.596, 7.332], [3.56, 4.339, 5.39], [7.7, 7.781, 10.215], [3.37, 10.364, 7.218], [10.308, 8.233, 10.266], [4.518, 7.212, 8.115], [3.714, 2.834, 6.076], [1.029, -0.164, 14.484], [8.475, 3.032, 15.193], [0.206, 0.236, 13.197], [8.393, 3.644, 13.672], [2.911, 1.822, 12.544], [10.118, 2.213, 9.93], [5.738, 9.507, 9.713], [3.457, 1.497, 5.147], [0.462, 9.411, 21.884], [3.966, 1.637, 22.093], [3.374, 5.31, 14.974], [5.26, 8.377, 15.913], [5.024, 0.65, 16.864], [7.465, 0.165, 23.473], [5.667, 3.054, 20.184], [7.461, 9.411, 21.886], [3.938, 8.328, 18.175], [3.956, 5.744, 17.59], [2.189, 3.095, 20.31], [5.713, 6.572, 23.904], [7.65, 4.486, 19.713], [3.964, 0.164, 23.472], [9.38, 1.67, 18.488], [7.466, 9.169, 19.758], [3.984, 9.938, 15.779], [2.213, 8.002, 22.369], [9.214, 2.756, 22.389], [9.212, 4.13, 23.858], [2.215, 1.315, 23.908], [2.301, 7.108, 18.155], [5.714, 8.002, 22.369], [0.291, 9.419, 19.803], [2.171, 1.79, 18.089], [5.53, 1.675, 18.519], [5.622, 7.223, 17.488], [4.135, 4.509, 19.777], [4.135, 9.498, 19.839], [7.463, 5.422, 23.483], [3.963, 5.422, 23.483], [5.671, 8.164, 20.301], [9.213, 6.571, 23.904], [5.712, 9.376, 23.836], [2.309, 0.174, 16.824], [2.211, 4.13, 23.858], [5.715, 2.754, 22.39], [4.499, 0.339, 14.039], [7.245, 8.209, 18.027], [8.982, 0.016, 19.564], [0.463, 5.421, 23.482], [1.443, 6.181, 16.534], [3.962, 4.162, 21.904], [0.464, 0.165, 23.472], [5.96, 0.063, 19.678], [7.472, 1.51, 17.95], [2.107, 5.626, 19.501], [0.462, 4.163, 21.902], [5.713, 4.13, 23.857], [7.464, 4.164, 21.903], [2.214, 8.439, 20.154], [0.464, 1.64, 22.093], [9.216, 9.374, 23.837], [2.212, 6.571, 23.902], [2.645, 2.798, 16.175], [3.964, 6.885, 22.087], [0.462, 6.885, 22.085], [9.214, 8.001, 22.369], [9.343, 5.452, 19.778], [9.172, 2.903, 20.19], [2.215, 2.754, 22.389], [9.214, 1.314, 23.911], [7.463, 6.885, 22.086], [7.466, 1.64, 22.094], [9.966, 0.493, 16.841], [6.632, 5.952, 16.27], [0.536, 4.266, 19.812], [5.716, 1.314, 23.911], [2.215, 9.377, 23.837], [0.729, 8.507, 17.987], [9.233, 8.166, 20.282], [3.959, 9.41, 21.884], [5.725, 3.459, 17.322], [7.458, 7.564, 14.182], [3.614, 0.797, 19.179], [0.572, 9.609, 16.231], [2.387, 8.385, 15.758], [3.406, 7.487, 13.48], [2.148, 6.696, 14.828], [5.336, 3.598, 15.065], [7.493, 0.124, 15.806], [3.688, 3.236, 18.32], [0.474, 3.097, 18.171], [7.054, 4.12, 16.071], [2.262, 7.79, 11.144], [9.685, 4.336, 13.005], [9.882, 8.443, 15.503], [9.329, 6.568, 17.231], [4.969, 4.55, 12.805], [3.971, 4.012, 16.391], [5.894, 5.54, 19.414], [0.807, 0.728, 19.176]]}, "run_times": ["melt and quench of 2 cells with the learned potential PET-MAD, 64 runs (164 atoms): 2,117 to 5,622 s each on 4 vCPUs (AMD EPYC, Intel Xeon).", "r²SCAN relaxation, 128 runs (164 atoms): 115 to 777 s each on 16 vCPUs (AMD EPYC, Intel Xeon).", "HSE06 single point, 4 runs (164 atoms): 643 to 810 s each on 16 vCPUs (AMD EPYC)."]}